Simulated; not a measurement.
{"formula": "La6Fe2Au", "space_group": "Immm", "property": "altermagnetism and spin splitting", "method": {"name": "r²SCAN", "program": "dft", "known_error": "Its classing of a given order agreed with a second analysis for all 137 antiferromagnets in our tests, so it is as sure as the calculated order and structure."}, "notes": ["These values belong to the calculated collinear order, which may well not be the real one, and another order would have others.", "The values leave out spin–orbit coupling.", "The remaining notes are on the crystal's structure and ground state.", "r²SCAN puts the magnetic metals Cr, Fe and Co too low in energy beside many of their compounds, so one that has been made can seem unstable, most of all where that element is among its competing phases.", "r²SCAN can give a metal moments that are too large, or that the real one lacks, and can choose the wrong order."], "caution": "The crystal's structure or ground state is in some doubt; see the notes after the results.", "values": {"is_altermagnet": false, "largest_spin_moment_within_a_sphere_μB": 2.57}, "structure": {"cell": {"a": 9.771, "b": 10.341, "c": 10.409}, "sites": [["La", "8l", 0, 0.2845, 0.2026], ["La", "8m", 0.2262, 0, 0.1771], ["La", "8n", 0.3009, 0.3183, 0], ["Fe", "4g", 0, 0.1085, 0], ["Fe", "4i", 0, 0, 0.3833], ["Au", "2b", 0, 0.5, 0.5], ["Au", "2d", 0.5, 0, 0.5]], "relaxed_in": "r²SCAN", "starting_structure": "a guess, made by putting other elements into a known structure and scaling its cell"}, "ground_state": {"method": "r²SCAN", "program": "dft", "energy_above_hull_meV_per_atom": 118, "magnetic_order": "antiferromagnetic"}, "notes_on_the_results": {"notes": ["In the calculated order, spins are parallel out to 4.14 Å, and opposed in all of the Fe1–Fe2 pairs at 6.46 Å and in none at 6.52 Å. An element's sites are numbered as they come in the structure. The real crystal's pattern can be another.", "It isn't an altermagnet, since a translation takes one spin's atoms to the other's, which makes the two spins' bands the same at every k-point. None of the orders that were searched is one.", "The remaining notes are on the crystal's structure and ground state.", "The crystal's relaxation moved far from the starting structure."]}}